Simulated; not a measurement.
{"formula": "InCrF4", "space_group": "C2/c", "property": "band gap and magnetic moments under pressure", "method": {"name": "r²SCAN+U (U = 1 eV on Cr), from cells of slightly less and more volume with the shape and atoms relaxed, at 0 K", "program": "dft", "known_error": "In our tests of r²SCAN on nine mostly stiff crystals without moments, the gap's dE/d ln V was on average 1.0 eV from the measured one and its dE/dP 7 meV per GPa, though a soft crystal's error per GPa can be many times that, and those tests say nothing of a magnet's slopes."}, "notes": ["The remaining notes are on the crystal's structure and ground state.", "In our tests on five chlorides and bromides, the gap in r²SCAN with a U was up to 1.5 eV too narrow. We have tested no fluoride, whose gap may be several eV too narrow.", "r²SCAN+U can choose the wrong magnetic order, or give one to a crystal that really has none."], "structure": {"cell": {"a": 13.374, "b": 5.002, "c": 5.362, "beta": 107.07}, "sites": [["In", "4e", 0, 0.2323, 0.25], ["Cr", "4c", 0.25, 0.25, 0], ["F", "8f", 0.1119, 0.3842, 0.9264], ["F", "8f", 0.2099, 0.05, 0.6774]], "relaxed_in": "r²SCAN+U (U = 1 eV on Cr)", "starting_structure": "a calculated one from the Alexandria database"}, "values": {"gap_slope_with_pressure_meV_per_GPa": -162, "gap_slope_with_log_volume_eV": 6.33, "least_direct_gap_slope_with_log_volume_eV": 6.33, "log_moment_slope_with_log_volume": 0.0, "hydrostatic_bulk_modulus_GPa": 39.0}, "ground_state": {"method": "r²SCAN+U", "program": "dft", "energy_above_hull_meV_per_atom": 0, "band_gap_eV": 1.2, "magnetic_order": "antiferromagnetic"}, "notes_on_the_results": {"notes": ["With 2% less and more volume (steps of 0.02 in ln V), and the shape and atoms relaxed, in the same magnetic order, the pressure changes by +0.82 and −0.74 GPa, which is a bulk modulus of 39.0 GPa. Each 1% of volume changes a by 0.29%, b by 0.36% and c by 0.30%, and the angles too.", "The r²SCAN+U gap changes by −130 meV when squeezed and by +123 meV when stretched, so dE/d ln V is 6.33 eV and dE/dP is −162.4 meV per GPa.", "The gap stays direct, so the least direct gap has nearly the same slope.", "The integral of the spin density's size, which is 0.51 μB per atom, changes by −0.01% when squeezed and by +0.01% when stretched, so d ln m/d ln V is 0.00."]}, "run_times": {"this_property": ["r²SCAN+U relaxation in a fixed cell, 9 runs (12 atoms, 243 k-points, spin-polarised): from 19 s (1 step) to 44 s (4 steps) on 16 vCPUs (AMD EPYC), summing to 5.2 min.", "r²SCAN+U single point with band energies, 3 runs (12 atoms, 243 k-points, bands at 106 k-points, spin-polarised): 19 to 23 s each on 16 vCPUs (AMD EPYC), summing to 63 s.", "Together these used 1.7 vCPU-hours."]}}